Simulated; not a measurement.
{"formula": "KNaLaCl5", "space_group": "C2/c", "property": "relaxed structure and formation energy", "method": {"name": "r²SCAN+rVV10", "program": "dft"}, "notes": ["A learned potential took the relaxation's first steps, and DFT finished it. No distortion of lower symmetry was looked for, except any that an order of spins or orbitals brings, so the crystal may be unstable against one.", "The hull is built from a list of measured and predicted phases of these elements, in the same method. Most of those were relaxed by a learned potential and then loosely by DFT, which in a few left the potential's cell as it was.", "A label such as Cl1 counts that element's sites, in the structure's order.", "The formation energy is relative to bcc K, bcc Na, double hcp La and Cl₂ molecules.", "Our list of phases has no other structure of this formula, so none was compared.", "The gap of a halide in r²SCAN+rVV10 is typically 25 to 35% too narrow, by our tests."], "values": {"formation_energy_eV_per_atom": -2.443, "energy_above_hull_meV_per_atom": 125, "cohesive_energy_eV_per_atom": 4.05, "band_gap_eV": 5.04, "gap_is_direct": false, "least_direct_gap_eV": 5.05, "density_g_per_cm3": 2.46, "volume_Å3_per_atom": 31.97, "magnetic_order": "none", "dimensions_of_bonding": 3, "is_polar": false, "nearest_neighbours_Å": {"Na–Cl": 2.61, "La–Cl": 2.76, "K–Cl": 3.04}, "neighbours": {"K": "7 Cl at 3.04 to 3.65 Å [2 more Cl at 4.26 Å]", "Na": "4 Cl (2 at 2.61 and 2 at 2.66 Å) [NaCl₄ tetrahedron, angles 95 to 120°]", "La": "6 Cl (2 at 2.76, 2 at 2.79 and 2 at 2.82 Å) [LaCl₆ octahedron, angles 82 to 98°]", "Cl1": "2 La at 2.82 Å (120° apart) and 1 K at 3.29 Å", "Cl2": "1 Na at 2.61 Å, 1 La at 2.76 Å and 1 K at 3.04 Å", "Cl3": "1 Na at 2.66 Å, 1 La at 2.79 Å and 2 K at 3.33 and 3.65 Å"}, "shortest_distances_of_other_pairs_Å": {"K–Na": 3.94}, "lowest_mixture_of_other_formulas": [{"formula": "KLaCl4", "space_group": "Pnma", "share_of_atoms": 0.75, "formation_energy_eV_per_atom": -2.708, "structure_is_from": "Alexandria"}, {"formula": "NaCl", "space_group": "Fm-3m", "share_of_atoms": 0.25, "formation_energy_eV_per_atom": -2.147, "structure_is_from": "the Materials Project"}], "energy_above_that_mixture_meV_per_atom": 125}, "structure": {"cell": {"a": 8.57, "b": 12.734, "c": 9.798, "beta": 106.9}, "sites": [["K", "4e", 0, 0.3686, 0.25], ["Na", "4e", 0, 0.678, 0.25], ["La", "4a", 0, 0, 0], ["Cl", "4e", 0, 0.11, 0.25], ["Cl", "8f", 0.1398, 0.1836, 0.6283], ["Cl", "8f", 0.179, 0.4368, 0.9659]], "relaxed_in": "r²SCAN+rVV10", "before_relaxation": {"source": "a calculated one from the Alexandria database", "space_group": "C2/c", "cell": {"a": 8.879, "b": 13.114, "c": 10.312, "beta": 110.57}, "sites": [["K", "4e", 0, 0.3575, 0.25], ["Na", "4e", 0, 0.6847, 0.25], ["La", "4a", 0, 0, 0], ["Cl", "4e", 0, 0.0927, 0.25], ["Cl", "8f", 0.128, 0.1851, 0.6194], ["Cl", "8f", 0.1815, 0.4438, 0.9448]]}}, "notes_on_the_results": {"notes": ["Through its 4 Cl, Na shares corners with 4 La. Through its 6 Cl, La shares corners with 4 Na and 2 La (La–Cl–La 120°). That count leaves out K.", "No moments survive from a start with parallel spins.", "The band gap is indirect, from Γ to the zone-boundary point k = (0, 1, 0). The least direct gap lies at Γ. Here k is in the reciprocal axes of the conventional cell."], "on_the_method": {"known_error": "On compounds with a large volume per atom in our tests, it missed measured formation enthalpies by 0.06 eV per atom and volumes by 1.7% on average. Its competing phases and elements may have used any of our builds. Put on one zero, their energies agreed within 0.13 meV per atom in nine of ten, but about one magnetic run in fifty ended in another state."}}, "run_times": {"relaxation_and_ground_state": ["The learned potential PET-MAD, first guess at the structure, which DFT may not use (16 atoms): 14 s on 4 vCPUs (AMD EPYC).", "r²SCAN+rVV10 single point, 2 runs (16 atoms): 8 s (3×3×3 k-mesh, spin-polarised) and 11 s (84 k-points) on 16 vCPUs.", "r²SCAN+rVV10 relaxation (16 atoms, 3×3×3 k-mesh, 6 steps): 14 s on 16 vCPUs (Intel Xeon).", "r²SCAN+rVV10 single point with band energies, 2 runs (16 atoms, 3×3×3 k-mesh): 7 s (bands at 28 k-points) and 13 s (bands at 56 k-points) on 16 vCPUs (Intel Xeon).", "Together these used 15 vCPU-minutes."]}}